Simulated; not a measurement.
{"formula": "Hf2PdSb3", "space_group": "P-4m2", "property": "dilute substitutional solute", "of": {"solute": "Al"}, "method": {"name": "r²SCAN supercell, relaxed in a fixed cell and corrected for its strain", "program": "dft", "known_error": "In pure non-magnetic metals, plain r²SCAN missed 22 measured heats of solution by 0.13 eV on average and up to 0.5, 32 changes of volume by 0.6 Å³ and up to 3.8, with transition metals' the worst, and 18 bindings with a vacancy by 0.07 eV and up to 0.2, and all three heats at saturation were 0.3 to 0.7 eV too high; no compound was checked."}, "notes": ["One atom of Al took the place of one of Pd or Sb or Hf in a supercell of 48 atoms that repeats every 11.1 Å, and the atoms were relaxed in the fixed cell. Each of four unlike sites was calculated.", "An element's sites are numbered in the order in which the structure lists them.", "The values leave out spin–orbit coupling."], "caution": "Some of these results are doubtful; see the notes after them.", "values": {"replaces": "Pd", "heat_of_solution_from_its_element_eV": -1.01, "chemical_potential_of_the_replaced_atom_for_that_heat_from_its_element_eV": -1.09, "heat_of_solution_at_saturation_eV": -0.24, "change_of_volume_Å3_per_solute_atom": 0.8}, "structure": {"cell": {"a": 3.934, "c": 8.568}, "sites": [["Hf", "2g", 0, 0.5, 0.2622], ["Pd", "1a", 0, 0, 0], ["Sb", "1b", 0.5, 0.5, 0], ["Sb", "2g", 0, 0.5, 0.6209]], "relaxed_in": "r²SCAN", "starting_structure": "a calculated one from the Materials Project"}, "ground_state": {"method": "r²SCAN", "program": "dft", "energy_above_hull_meV_per_atom": 91, "magnetic_order": "none"}, "notes_on_the_results": {"notes": ["Its heat of solution on Pd is −1.01 eV, counted from fcc Al (space group Fm-3m), so dissolving it gives off heat. By these energies the host lies above a mixture of other phases, and so can't grow in equilibrium. The conditions that those would set stand in for its growth, with a chemical potential, counted from the element at 0 K, of −1.09 eV for Pd. The heat would be 0.58 eV on Sb1, 0.87 eV on Hf and 1.29 eV on Sb2. At saturation the heat on Pd is −0.24 eV, with chemical potentials, counted from the elements at 0 K, of −0.76 eV for Al and −1.09 eV for Pd, in equilibrium with solid HfSb from the Materials Project, solid Hf₅Sb₉ from the Materials Project, solid Hf₃Pd₄Sb₄ from OQMD and solid PdAl from the Materials Project. That heat depends on how stable solid Hf₃Pd₄Sb₄ really is, for which only a predicted structure was used. With little or no cost even then, it may dissolve far beyond the dilute limit, or form a compound that isn't listed. The host lies 91 meV per atom above its competing phases of other formulas, and is taken as level with them for the chemical potentials, which is a convention: setting them by the host and some of those phases could move a heat by many times that much.", "With the Al on Pd, relaxing moves the nearest atoms: 4 Sb by 0.02 Å outwards; 4 Hf by 0.02 Å inwards. The Al stays on the site, and as nearest neighbours has 4 Sb at 2.80 Å and 4 Hf at 2.97 Å. By the cell's stress and the host's bulk modulus, each atom of Al would swell the crystal by 0.8 Å³, or 4% of a mean atom's volume. This state has no moments, and no run started with one on the solute.", "On Sb1 the Al would change the volume by −4.1 Å³, and has 4 Pd at 2.59 Å and 4 Hf at 3.08 Å. On Hf it would change the volume by +3.8 Å³, ends 0.72 Å off the site, and has 2 Pd at 2.42 to 2.64 Å and 3 Sb at 2.68 to 2.85 Å. On Sb2 it would change the volume by +2.3 Å³, ends 1.11 Å off the site, and has 2 Pd at 2.78 Å, 4 Hf at 2.87 Å and 2 Sb at 2.93 Å.", "No site between the atoms was calculated. Each cell was relaxed again after the Al had been pushed 0.3 Å off its place, so that no symmetry could hold it. That lowered the cell's energy by 0.24 eV for the lone Al on Hf, and the results above are for that form. A lower form may still have been missed. Zero-point motion and the entropy of vibrations are left out."]}, "run_times": {"this_property": ["Choice of a supercell: 2 s on 16 vCPUs (AMD EPYC).", "r²SCAN single point, 3 runs (6 atoms, 1,024 k-points): 17 to 20 s each on 4 vCPUs (AMD EPYC), summing to 55 s.", "r²SCAN single point, 10 runs (48 atoms): from 37 s (16 k-points, spin-polarised) to 6.2 min (128 k-points) on 16 vCPUs, summing to 24 min.", "r²SCAN relaxation in a fixed cell, 13 runs (48 atoms, 16 k-points): from 19 s (4 steps) to 3.8 min (6 steps) on 16 vCPUs, summing to 19 min.", "Together these used 11 vCPU-hours.", "Its runs, timed or not, include those on the perfect crystal, but not any shared ones behind its elements' energies and its competing phases."]}}